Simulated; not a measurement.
{"formula": "Ti6Os7Al16", "space_group": "Fm-3m", "property": "Mössbauer parameters", "of": {"nucleus": "189Os"}, "method": {"name": "r²SCAN", "program": "dft", "known_error": "These runs use the DFT code's usual PAW data, as the ground state did."}, "notes": ["The parameters are for atoms at rest. Velocities are for the γ ray of 36.2 keV. The coupling is eQVzz, for the ground level's tabulated quadrupole moment Q of +860 mb (Stone, IAEA, INDC(NDS)-0833, 2021). A site's number counts its element's sites in the structure's order.", "The hyperfine field rests on the calculated magnetic order, leaves out its orbital and dipolar parts, which can be as large, and isn't given as a value. It has hardly been tested at this nucleus, and may be several times off.", "The isomer shift is against a source of ¹⁸⁹Ir, from the density at the nucleus by a straight line that is fitted to the measured shifts of 5 sites. So few sites, none of them in an alloy, make the known error itself unsure, and three of them are complex ions, which we calculated in salts of our own choice. We haven't compared this nucleus's calculated couplings with measured ones.", "Spin–orbit coupling is left out, which can move the gradients at and beside Os. In our tests it moved some heavy elements' by next to nothing, and Bi's in Bi₂Se₃ by over half.", "The gradients are those of the magnetic state, whose order, uneven filling of the orbitals or slight distortion can give a site a gradient or an asymmetry that the structure's symmetry forbids.", "A range runs over a site's atoms, which the magnetic state makes differ."], "caution": "The crystal's structure or ground state is in some doubt; see the notes after the results.", "values": {"sites": {"Os1": {"isomer_shift_mm_per_s": -0.58, "quadrupole_coupling_mm_per_s": 0.64, "Vzz_1e21_V_per_m2": 0.9, "asymmetry": 0, "Vzz_axis": "along ⟨100⟩", "contact_hyperfine_field_T": null}, "Os2": {"isomer_shift_mm_per_s": -0.64, "quadrupole_coupling_mm_per_s": {"from": -1.77, "to": 0.96}, "Vzz_1e21_V_per_m2": {"from": -2.48, "to": 1.35}, "asymmetry": {"from": 0.32, "to": 0.78}, "contact_hyperfine_field_T": null}}, "mean_isomer_shift_mm_per_s": -0.63}, "structure": {"cell": {"a": 12.12}, "sites": [["Ti", "24e", 0.284, 0, 0], ["Os", "4a", 0, 0, 0], ["Os", "24d", 0, 0.25, 0.25], ["Al", "32f", 0.1206, 0.1206, 0.1206], ["Al", "32f", 0.3424, 0.3424, 0.3424]], "relaxed_in": "r²SCAN", "starting_structure": "a calculated one from the Materials Project"}, "ground_state": {"method": "r²SCAN", "program": "dft", "energy_above_hull_meV_per_atom": 92, "magnetic_order": "antiferromagnetic"}, "notes_on_the_results": {"notes": ["At Os1, a coarser mesh of k-points changes the quadrupole coupling by 0.16 mm/s.", "At Os1 the calculation gives a contact hyperfine field of size 2.8 T.", "At Os2 the calculation gives a contact hyperfine field of size 0.0 to 13.7 T.", "By Löwdin's projections in the DFT code, Os1's d orbitals hold 7.52 electrons, and dxy + dx²−y² − (dxz + dyz)/2 − dz² is −0.01, with z along the axis of Vzz; Os2's d orbitals hold 7.38 electrons, and dxy + dx²−y² − (dxz + dyz)/2 − dz² is +0.09, with z along the axis of Vzz. These counts move charge from anions to cations, so they compare only between sites with like neighbours, and to about 0.03 electron. A positive imbalance makes Vzz more positive, but uneven p orbitals, which aren't counted, often outweigh it.", "The structure's symmetry would allow no gradient at Os1, but the magnetic order, or a distortion too slight to be shown, breaks that symmetry.", "The remaining notes are on the crystal's structure and ground state.", "Only some starts reach its moments, and DFT often gives such a metal moments that the real one lacks, so this one's may not be real.", "In its magnetic order, a distortion strains the crystal by up to 0.3% and shifts atoms by up to 0.01 Å, which is averaged out in the structure that is given."]}, "run_times": {"this_property": ["r²SCAN single point with electric field gradients (58 atoms, 108 k-points, spin-polarised): 2.7 min on 16 vCPUs (Intel Xeon).", "r²SCAN single point with electric field gradients on a coarser k-mesh as a check (58 atoms, 64 k-points, spin-polarised): 1.8 min on 16 vCPUs (Intel Xeon).", "r²SCAN single point (58 atoms, 108 k-points, spin-polarised): 2.4 min on 16 vCPUs (AMD EPYC).", "Together these used 1.9 vCPU-hours."]}}